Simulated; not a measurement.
{"formula": "K2YAcSe4", "space_group": "P2/m", "property": "Bader charges", "method": {"name": "r²SCAN+rVV10, with Bader's analysis of the density", "program": "our DFT code", "known_error": "In our tests on over 100 crystals, our DFT code's and VASP's mean charges of an element differed by 0.01 e in the median, and by about 0.3 e at most, in perchlorates, where our DFT code's match a calculation with all the electrons."}, "notes": ["A Bader charge is not an oxidation state: in a salt it's usually smaller, and in an alloy it also counts how the atoms share the space.", "Our own script averages the atoms' charges, and gives any maximum of the density on a bond between two like atoms of a non-metal or metalloid to those atoms.", "The values leave out spin–orbit coupling.", "The remaining notes are on the crystal's structure and ground state.", "The gap in r²SCAN+rVV10 is typically 20 to 30% too narrow, by our tests.", "With spin–orbit coupling a gap in r²SCAN+rVV10 is usually too narrow, so it needn't be nearer the real one than the gap without."], "structure": {"cell": {"a": 7.579, "b": 4.365, "c": 7.981, "beta": 108.37}, "sites": [["K", "1a", 0, 0, 0], ["K", "1e", 0.5, 0.5, 0], ["Y", "1f", 0, 0.5, 0.5], ["Ac", "1g", 0.5, 0, 0.5], ["Se", "2m", 0.2208, 0, 0.7104], ["Se", "2n", 0.2422, 0.5, 0.2816]], "relaxed_in": "r²SCAN+rVV10", "starting_structure": "a calculated one from the Alexandria database"}, "values": {"mean_charges_e": {"K": 0.8, "Y": 1.99, "Ac": 1.99, "Se": -1.4}, "mean_basin_volumes_Å3": {"K": 21.8, "Y": 15.9, "Ac": 25.4, "Se": 41.4}}, "ground_state": {"method": "r²SCAN+rVV10", "program": "our DFT code", "energy_above_hull_meV_per_atom": 23, "magnetic_order": "none"}, "run_times": {"this_property": ["Our DFT code, r²SCAN+rVV10 single point with Bader charges (8 atoms, 144 k-points): 44 s on 4 vCPUs (Intel Xeon)."]}}